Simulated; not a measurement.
{"formula": "La3ZnGa3Ge2", "space_group": "P-62m", "property": "relaxed structure and formation energy", "method": {"name": "r²SCAN", "program": "dft", "known_error": "On alloys and other crystals with few anions or none in our tests, it missed measured formation enthalpies by 0.05 eV per atom and volumes by 1.5% on average. Its competing phases and elements may have used any of our builds. Put on one zero, their energies agreed within 0.13 meV per atom in nine of ten, but about one magnetic run in fifty ended in another state."}, "notes": ["A learned potential took the relaxation's first steps, and DFT finished it. No distortion of lower symmetry was looked for, except any that an order of spins or orbitals brings, so the crystal may be unstable against one.", "The hull is built from a list of measured and predicted phases of these elements, in the same method. Most of those were relaxed by a learned potential and then loosely by DFT, which in a few left the potential's cell as it was.", "The states at the Fermi level are averaged over about 0.1 eV.", "Our list of phases has no other structure of this formula, so none was compared."], "structure": {"cell": {"a": 7.426, "c": 4.329}, "sites": [["La", "3f", 0.3994, 0, 0], ["Zn", "1a", 0, 0, 0], ["Ga", "3g", 0.7659, 0, 0.5], ["Ge", "2d", "1/3", "2/3", 0.5]], "relaxed_in": "r²SCAN", "before_relaxation": {"source": "a calculated one from the Alexandria database", "space_group": "P-62m", "cell": {"a": 7.452, "c": 4.345}, "sites": [["La", "3f", 0.3987, 0, 0], ["Zn", "1a", 0, 0, 0], ["Ga", "3g", 0.7613, 0, 0.5], ["Ge", "2d", "1/3", "2/3", 0.5]]}}, "values": {"formation_energy_eV_per_atom": -0.682, "energy_above_hull_meV_per_atom": 152, "cohesive_energy_eV_per_atom": 3.96, "band_gap_eV": 0.0, "states_at_fermi_level_per_eV_per_atom": 0.27, "unenhanced_sommerfeld_coefficient_mJ_per_K2_per_mol_of_atoms": 0.63, "density_g_per_cm3": 6.72, "volume_Å3_per_atom": 22.97, "magnetic_order": "none", "dimensions_of_bonding": 3, "is_polar": false, "nearest_neighbours_Å": {"Zn–Ga": 2.78, "Ga–Ge": 2.91, "La–Zn": 2.97}, "neighbours": {"La": "1 Zn at 2.97 Å, 4 Ge at 3.14 Å, 6 Ga (4 at 3.37 and 2 at 3.48 Å) and 4 La at 3.93 Å", "Zn": "6 Ga at 2.78 Å and 3 La at 2.97 Å", "Ga": "2 Zn at 2.78 Å, 2 Ge at 2.91 Å, 2 Ga at 3.01 Å and 6 La (4 at 3.37 and 2 at 3.48 Å)", "Ge": "3 Ga at 2.91 Å and 6 La at 3.14 Å"}, "lowest_mixture_of_other_formulas": [{"formula": "La2Ga3Ge", "space_group": "Pmm2", "share_of_atoms": 0.667, "formation_energy_eV_per_atom": -0.85, "structure_is_from": "Alexandria"}, {"formula": "LaZnGe", "space_group": "P6_3/mmc", "share_of_atoms": 0.333, "formation_energy_eV_per_atom": -0.802, "structure_is_by_analogy": true}], "energy_above_that_mixture_meV_per_atom": 152}, "notes_on_the_results": {"notes": ["The formation energy is relative to double hcp La, hcp Zn, α-Ga and diamond Ge.", "No lower state came from starting with parallel spins.", "Its electrons could fill whole bands, but these overlap the next by at least 0.90 eV."]}, "run_times": {"relaxation_and_ground_state": ["The learned potential PET-MAD, first guess at the structure, which DFT may not use (9 atoms): 12 s on 4 vCPUs (Intel Xeon).", "r²SCAN single point, 5 runs (9 atoms): from 21 s (200 k-points, light settings) to 46 s (200 k-points, spin-polarised, light settings) on 4 vCPUs (Intel Xeon), summing to 2.5 min.", "r²SCAN relaxation (9 atoms, 225 k-points, 5 steps): 29 s on 4 vCPUs (Intel Xeon).", "r²SCAN single point with band energies (9 atoms, 243 k-points, bands at 116 k-points): 10 s on 16 vCPUs (AMD EPYC).", "Together these used 15 vCPU-minutes."]}}